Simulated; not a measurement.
{"material": "amorphous SiO₂/largely crystalline HfO₂ with an oxide layer of 50% Mg and 50% Nb", "family": "dipole layers between amorphous silica and largely crystalline hafnia", "design": {"dopant": "Nb", "codopant": "Mg", "share": 50}, "added_cations_1e14_per_cm2": {"Mg": 3.63, "Nb": 3.63}, "method": "Learned potentials made this structure. NEP89 quenched the two films, and PET-MAD relaxed them, and then, with every mass set to 25 u, melted the middle of the stack at 5000 K, held it at 3200 K for 4.5 ps, cooled it to 1400 K in 9 ps and then to 100 K, and relaxed it. r²SCAN at 500 eV (PAW, Γ point, dipole correction) then relaxed it for up to 12 steps, towards 0.12 eV/Å. Atoms tagged 0 stayed where the potentials put them, and those tagged 2 moved as one body. The undoped stacks' and crystalline oxides' values were calculated beforehand in the DFT code, with the same PAW files. A threshold shift is the vacuum step of a blank, which is the same stack with a layer of HfO₂, less this stack's.", "check_against_measurements": "This method missed its check: for six elements, differences between mean shifts were 0.32 V off, where 0.25 was allowed and predicting no change gives 0.44. That supports a large change's direction, and not its size. The other quantities are unchecked. No measured shift was compared for Nb.", "limits": "There is no silicon channel, gate metal or fixed charge, and the layer was put at the interface by hand. The potentials have no explicit long-range electrostatics. PET-MAD's energies favour large dipoles more than r²SCAN's do, so it probably exaggerates differences between layers. The slab's free faces can set its gap. The melt's height is fixed by an assumed volume for each oxide, which the added thickness mostly repeats.", "note": "This is one small glass. Its step scatters from glass to glass by 0.6 to 1.2 V, depending on the layer, so only the mean of many is a prediction. A state's shares are as the DFT code divides it among the atoms, and another division would give other shares.", "zero_of_the_shifts": "The blank only adds HfO₂ to HfO₂, which should shift nothing, yet its vacuum step lies 0.26 ± 0.05 V from that of the stack with no layer, for an unknown cause. So the zero of these shifts is unsure by about that much, and those from the blank were mostly more negative than the measured ones. This layer's mean shift is negative from the blank and positive from the stack with no layer, so the calculation doesn't show which way it moves a threshold.", "threshold_shift_of_all_cells_V": {"mean": -0.062, "standard_error": 0.082, "cells": 128, "mean_from_the_stack_with_no_layer": 0.203}, "r2SCAN": {"vacuum_step_hafnia_less_silica_eV": -2.766, "slab_gap_eV": 2.139, "highest_filled_state_shares": {"O": 0.94, "Si": 0.04, "Hf": 0.0, "Nb": 0.0, "Mg": 0.01}, "lowest_empty_state_shares": {"O": 0.32, "Si": 0.0, "Hf": 0.07, "Nb": 0.61, "Mg": 0.0}, "threshold_shift_V": 1.595, "largest_force_left_eV_per_angstrom": 1.086, "dopants": {"Mg": {"effective_coordination_number": 4.27, "oxygen_bond_angstrom": 2.002, "share_of_its_oxygens_on_Si": 0.38, "share_of_its_oxygens_on_Hf": 0.62}, "Nb": {"effective_coordination_number": 4.97, "oxygen_bond_angstrom": 1.928, "share_of_its_oxygens_on_Si": 0.33, "share_of_its_oxygens_on_Hf": 0.62}}, "Si_O_Si_bridges": 41, "oxygens_on_one_Si": 14, "O_O_bonds": 0}, "structure_from_the_learned_potentials": {"cell_angstrom": [10.5, 10.5, 29.0], "elements": "O O O O O Si Si O O O O O O O Si O O Si O O O Si Si Si Si O O Si O O O Si O Si O O O O O O O Si O O O Si O Si O O Si Si O O Si O Si O O Si Si O O O Si O Si O O Si O Si Hf Hf Hf Hf Hf O O O O Hf O O Hf O Hf Hf Hf O O O O Hf O Hf O O O O O O O O O O O O O O O Hf Hf O Hf O Hf O O O Hf O Hf O O O O Hf O Hf O Hf Hf Hf O O O O O O O O O Hf Nb Mg O O O O Mg Nb Mg O O O O O O O O Nb O O Nb Mg", "tags": "1110111100111110000111101000101100000110110110000100000100101100011000012121212121222121221112221112222122112112122122121111221111112122122122111111111111111111111111", "positions_angstrom": [[7.994, 1.298, 14.314], [4.567, 0.495, 12.357], [2.1, 4.527, 10.106], [6.349, 4.383, 5.811], [6.927, 8.986, 9.314], [3.76, 6.855, 12.558], [2.165, 4.545, 11.745], [3.981, 6.542, 14.132], [3.03, 7.819, 6.164], [0.044, 4.913, 8.542], [8.012, 10.23, 11.412], [9.387, 1.89, 12.022], [2.654, 10.037, 10.619], [6.62, 2.361, 12.08], [3.326, 9.98, 12.103], [4.617, 9.996, 6.332], [5.6, 1.878, 5.818], [1.66, 4.864, 8.598], [2.139, 3.711, 7.566], [3.73, 8.447, 12.358], [7.376, 7.594, 11.506], [9.552, 0.398, 11.493], [2.635, 9.892, 8.996], [7.954, 4.515, 6.076], [6.447, 6.346, 10.966], [3.749, 8.804, 8.513], [10.024, 2.492, 7.497], [2.183, 3.877, 5.945], [4.294, 2.393, 10.162], [4.959, 3.397, 7.891], [2.224, 10.4, 13.236], [10.403, 3.839, 13.679], [3.728, 3.622, 5.515], [8.817, 10.15, 6.212], [9.662, 0.844, 5.48], [1.021, 2.878, 5.35], [1.15, 9.013, 8.51], [4.137, 6.285, 16.714], [6.375, 6.466, 9.357], [2.187, 6.271, 8.003], [2.376, 6.154, 12.094], [4.912, 6.0, 15.328], [5.723, 0.973, 8.29], [9.384, 8.47, 9.951], [10.27, 0.318, 10.036], [6.803, 7.678, 8.363], [1.872, 5.429, 5.536], [10.202, 9.527, 8.994], [5.679, 7.827, 7.194], [6.427, 6.552, 15.293], [5.149, 3.364, 6.263], [10.038, 2.383, 5.869], [9.385, 9.998, 7.713], [8.171, 4.303, 7.691], [5.798, 0.552, 6.708], [3.087, 0.866, 8.385], [9.48, 3.697, 8.439], [8.848, 3.365, 5.33], [3.278, 3.732, 12.501], [4.233, 8.568, 6.998], [7.914, 8.815, 10.591], [8.88, 3.267, 9.891], [7.244, 10.468, 6.328], [8.555, 5.945, 5.559], [9.135, 7.288, 6.278], [5.016, 6.31, 11.683], [4.443, 1.948, 8.703], [8.223, 7.359, 7.637], [0.26, 7.228, 6.456], [1.817, 6.752, 6.492], [8.934, 8.699, 5.477], [0.833, 9.8, 13.761], [1.136, 1.352, 23.234], [5.269, 4.681, 19.452], [3.73, 3.102, 22.149], [0.157, 8.345, 19.568], [8.978, 6.602, 22.126], [3.906, 3.056, 20.016], [2.614, 4.85, 21.854], [9.378, 6.603, 20.055], [7.859, 4.853, 21.842], [2.709, 2.934, 18.376], [5.101, 3.106, 23.623], [7.543, 10.096, 23.659], [6.395, 1.35, 23.246], [9.273, 10.141, 19.897], [3.731, 6.604, 22.147], [8.015, 3.346, 18.373], [8.976, 10.102, 22.125], [2.287, 3.099, 23.67], [10.262, 9.941, 12.569], [5.34, 1.554, 15.028], [6.545, 1.838, 17.737], [6.396, 4.852, 23.243], [10.345, 3.101, 23.601], [1.14, 4.849, 23.236], [1.482, 1.256, 17.969], [9.218, 1.514, 17.805], [6.91, 5.148, 18.505], [5.14, 1.358, 21.664], [5.141, 8.352, 21.662], [7.544, 6.602, 23.657], [2.286, 6.602, 23.663], [8.116, 9.945, 16.29], [7.86, 8.351, 21.838], [10.387, 1.355, 21.644], [3.98, 10.148, 20.064], [9.505, 4.803, 18.07], [10.388, 8.356, 21.646], [8.798, 4.221, 13.364], [0.979, 8.183, 14.026], [6.397, 8.349, 23.241], [6.362, 0.53, 13.495], [7.544, 3.103, 23.659], [1.139, 8.353, 23.234], [2.128, 4.836, 18.229], [3.729, 10.105, 22.146], [5.1, 10.105, 23.618], [3.952, 8.681, 18.071], [2.285, 10.102, 23.667], [9.346, 1.161, 15.647], [1.205, 6.712, 16.651], [5.411, 1.414, 19.486], [3.929, 1.163, 18.051], [10.346, 6.603, 23.6], [5.1, 6.603, 23.622], [1.204, 3.057, 19.753], [5.306, 8.472, 19.509], [1.328, 10.205, 19.973], [2.726, 6.873, 17.962], [6.487, 9.246, 13.949], [0.341, 4.967, 19.537], [8.977, 3.103, 22.126], [10.49, 1.394, 19.496], [2.612, 1.354, 21.851], [10.388, 4.85, 21.648], [6.512, 3.088, 19.882], [2.615, 8.356, 21.853], [5.138, 4.856, 21.663], [9.4, 8.244, 18.051], [10.344, 10.108, 23.6], [7.859, 1.351, 21.848], [6.87, 8.013, 18.384], [8.049, 9.722, 18.213], [5.756, 2.885, 16.202], [8.303, 6.549, 18.364], [1.421, 6.749, 19.649], [0.68, 3.981, 12.263], [9.197, 3.0, 20.002], [5.164, 4.37, 15.149], [7.408, 8.294, 15.274], [2.625, 10.198, 18.582], [4.539, 2.488, 11.943], [8.943, 6.904, 15.368], [6.483, 10.23, 19.516], [7.559, 3.59, 16.199], [0.492, 5.159, 14.468], [4.594, 3.677, 17.675], [0.271, 10.401, 15.136], [7.198, 4.97, 11.341], [4.332, 6.563, 19.736], [0.277, 6.846, 15.129], [1.559, 8.746, 17.979], [10.422, 2.657, 14.752], [8.111, 3.332, 11.65], [7.813, 5.181, 14.949]]}, "structure_after_r2SCAN": {"cell_angstrom": [10.5, 10.5, 29.0], "elements": "O O O O O Si Si O O O O O O O Si O O Si O O O Si Si Si Si O O Si O O O Si O Si O O O O O O O Si O O O Si O Si O O Si Si O O Si O Si O O Si Si O O O Si O Si O O Si O Si Hf Hf Hf Hf Hf O O O O Hf O O Hf O Hf Hf Hf O O O O Hf O Hf O O O O O O O O O O O O O O O Hf Hf O Hf O Hf O O O Hf O Hf O O O O Hf O Hf O Hf Hf Hf O O O O O O O O O Hf Nb Mg O O O O Mg Nb Mg O O O O O O O O Nb O O Nb Mg", "tags": "1110111100111110000111101000101100000110110110000100000100101100011000012121212121222121221112221112222122112112122122121111221111112122122122111111111111111111111111", "positions_angstrom": [[7.944, 1.518, 14.54], [4.762, 0.359, 12.313], [2.228, 4.577, 10.069], [6.349, 4.383, 5.811], [6.925, 8.984, 9.332], [4.008, 6.703, 12.569], [2.332, 4.52, 11.692], [4.391, 6.286, 14.099], [3.03, 7.819, 6.164], [0.044, 4.913, 8.542], [8.089, 10.211, 11.447], [9.456, 1.828, 12.095], [2.761, 9.899, 10.652], [6.712, 2.395, 12.103], [3.522, 9.814, 12.082], [4.617, 9.996, 6.332], [5.6, 1.878, 5.818], [1.66, 4.864, 8.598], [2.139, 3.711, 7.566], [4.012, 8.307, 12.395], [7.397, 7.595, 11.508], [9.647, 0.367, 11.491], [2.642, 9.873, 9.016], [7.954, 4.515, 6.076], [6.587, 6.293, 10.929], [3.749, 8.804, 8.513], [10.024, 2.492, 7.497], [2.183, 3.877, 5.945], [4.343, 2.362, 10.179], [4.959, 3.397, 7.891], [2.451, 10.206, 13.247], [10.623, 3.809, 13.548], [3.728, 3.622, 5.515], [8.817, 10.15, 6.212], [9.662, 0.844, 5.48], [1.021, 2.878, 5.35], [1.15, 9.013, 8.51], [4.985, 6.092, 16.612], [6.425, 6.442, 9.336], [2.187, 6.271, 8.003], [2.564, 6.099, 12.163], [5.562, 5.849, 15.129], [5.723, 0.973, 8.29], [9.397, 8.471, 9.958], [10.313, 0.321, 10.022], [6.803, 7.678, 8.363], [1.872, 5.429, 5.536], [10.202, 9.527, 8.994], [5.679, 7.827, 7.194], [6.969, 6.598, 14.921], [5.149, 3.364, 6.263], [10.038, 2.383, 5.869], [9.385, 9.998, 7.713], [8.171, 4.303, 7.691], [5.798, 0.552, 6.708], [3.075, 0.862, 8.437], [9.48, 3.697, 8.439], [8.848, 3.365, 5.33], [3.383, 3.667, 12.495], [4.233, 8.568, 6.998], [7.931, 8.808, 10.59], [8.945, 3.173, 9.886], [7.244, 10.468, 6.328], [8.555, 5.945, 5.559], [9.135, 7.288, 6.278], [5.17, 6.108, 11.624], [4.446, 1.947, 8.706], [8.223, 7.359, 7.637], [0.26, 7.228, 6.456], [1.817, 6.752, 6.492], [8.934, 8.699, 5.477], [0.995, 9.749, 13.721], [2.047, 1.298, 23.016], [6.092, 4.639, 19.189], [4.642, 3.048, 21.931], [1.01, 8.296, 19.344], [9.89, 6.548, 21.908], [4.764, 2.986, 19.795], [3.525, 4.797, 21.636], [10.244, 6.57, 19.807], [8.77, 4.799, 21.624], [3.568, 2.864, 18.138], [6.012, 3.052, 23.405], [8.455, 10.042, 23.441], [7.307, 1.296, 23.028], [10.151, 10.095, 19.718], [4.643, 6.55, 21.929], [8.831, 3.349, 18.196], [9.888, 10.048, 21.907], [3.199, 3.046, 23.452], [10.43, 9.923, 12.526], [5.467, 1.512, 14.927], [7.377, 1.678, 17.504], [7.307, 4.798, 23.025], [11.257, 3.048, 23.383], [2.051, 4.795, 23.018], [2.321, 1.182, 17.771], [10.004, 1.434, 17.646], [7.772, 5.157, 18.362], [6.052, 1.304, 21.446], [6.052, 8.298, 21.444], [8.456, 6.548, 23.439], [3.198, 6.548, 23.445], [8.642, 9.944, 16.159], [8.771, 8.297, 21.62], [11.299, 1.301, 21.426], [4.835, 10.072, 19.84], [10.388, 4.739, 17.87], [11.3, 8.302, 21.428], [9.016, 4.177, 13.3], [0.973, 8.131, 14.033], [7.308, 8.295, 23.023], [6.522, 0.527, 13.425], [8.455, 3.049, 23.441], [2.051, 8.299, 23.016], [2.983, 4.772, 18.03], [4.64, 10.051, 21.928], [6.011, 10.051, 23.4], [4.788, 8.597, 17.848], [3.196, 10.048, 23.449], [9.625, 1.264, 15.575], [2.012, 6.608, 16.387], [6.25, 1.359, 19.253], [4.766, 1.073, 17.842], [11.258, 6.549, 23.382], [6.011, 6.55, 23.404], [2.089, 2.987, 19.535], [6.143, 8.394, 19.288], [2.203, 10.134, 19.774], [3.515, 6.816, 17.718], [6.884, 9.341, 14.041], [1.211, 4.895, 19.323], [9.888, 3.049, 21.908], [11.356, 1.347, 19.284], [3.524, 1.3, 21.633], [11.299, 4.796, 21.43], [7.351, 3.04, 19.642], [3.526, 8.302, 21.635], [6.05, 4.803, 21.445], [10.26, 8.283, 17.819], [11.255, 10.054, 23.382], [8.771, 1.297, 21.63], [7.7, 7.974, 18.149], [8.864, 9.699, 18.068], [6.565, 2.625, 15.934], [9.18, 6.527, 18.019], [2.283, 6.698, 19.415], [0.821, 3.974, 12.115], [10.096, 2.968, 19.792], [6.13, 4.272, 14.947], [7.837, 8.29, 15.296], [3.47, 10.122, 18.366], [4.633, 2.402, 11.95], [9.388, 6.736, 15.754], [7.321, 10.16, 19.363], [8.439, 3.505, 16.152], [0.677, 5.113, 14.383], [5.494, 3.554, 17.466], [0.528, 10.476, 15.059], [7.462, 4.991, 11.279], [5.185, 6.508, 19.579], [0.663, 6.743, 15.218], [2.382, 8.689, 17.734], [10.75, 2.57, 14.533], [8.234, 3.313, 11.643], [8.238, 5.098, 14.948]]}, "run_times": ["melt and quench of 2 cells with the learned potential PET-MAD, 64 runs (166 atoms): 3,460 to 5,289 s each on 4 vCPUs (AMD EPYC).", "r²SCAN relaxation, 128 runs (166 atoms): 103 to 1,461 s each on 16 vCPUs (AMD EPYC, Intel Xeon).", "HSE06 single point, 4 runs (166 atoms): 423 to 511 s each on 16 vCPUs (AMD EPYC)."]}